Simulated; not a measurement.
{"formula": "Rb2PdICl3", "space_group": "Amm2", "property": "spin–orbit splittings at the band edges", "method": {"name": "r²SCAN with spin–orbit coupling", "program": "dft", "known_error": "In our tests on 11 semiconductors with no atom heavier than tellurium, r²SCAN's split-off energies were typically 5% under the measured ones (in Carrier and Wei, arXiv:cond-mat/0403409), while its gaps are usually too narrow, and its spin splittings have had only one test against measurement (Sakano et al., arXiv:1205.3005)."}, "notes": ["The bands, and so the gap, were made self-consistent with spin–orbit coupling, with no atom moved.", "Coordinates of k are in the reciprocal axes of the conventional cell.", "The remaining notes are on the crystal's structure and ground state.", "In our tests on compounds of Rh, Ir, Pd, Pt or Au with oxygen or a halogen, the gap in r²SCAN+rVV10 was typically 30 to 50% narrower than HSE06's, which may itself be too wide."], "caution": "Some of these results are doubtful; see the notes after them.", "values": {"r²SCAN_gap_without_the_coupling_eV": 1.23, "r²SCAN_gap_with_the_coupling_eV": 1.16, "valence_top_at": "near k = (0, 0.08, 0)", "conduction_bottom_at": "zone-boundary point k = (0, 1, 0)", "valence_spin_splitting_meV": 4, "valence_spin_splitting_coefficient_α_eV_Å": 0.08, "conduction_spin_splitting_meV": 0, "conduction_spin_splitting_coefficient_α_eV_Å": 0.05}, "structure": {"cell": {"a": 4.388, "b": 11.099, "c": 9.624}, "sites": [["Rb", "4d", 0, 0.2254, 0], ["Pd", "2b", 0.5, 0, 0.2574], ["I", "2b", 0.5, 0, 0.5272], ["Cl", "2b", 0.5, 0, 0.0107], ["Cl", "4e", 0.5, 0.2089, 0.2555]], "relaxed_in": "r²SCAN+rVV10", "starting_structure": "a calculated one, made by putting other elements into a structure from the Materials Project or the Crystallography Open Database and relaxing it with the learned potential PET-OMat"}, "ground_state": {"method": "r²SCAN+rVV10", "program": "dft", "energy_above_hull_meV_per_atom": 24, "magnetic_order": "none"}, "notes_on_the_results": {"notes": ["r²SCAN's gap with the coupling, 1.16 eV, is well under HSE06's with spin–orbit coupling, 2.06, which can make the spin splittings many times too large.", "Without the coupling, neither edge is a threefold level that lies clear of the other bands, so no split-off energy is given.", "Spins at the valence edge: the band's two branches lie 3.6 meV apart. The edge lies 0.047 Å⁻¹ from Γ, where time reversal makes them meet, and under 1 meV higher than the band there. Near Γ they part by 2αk, with a linear coefficient α of 0.08 eV Å along [1 0 0], under 0.05 along [0 1 0], and next to nothing at right angles to both. The spins circle round the point at right angles to k, in Rashba's pattern. Their component along any one axis makes up at most 80% of their squared length, with each direction of k weighted by its splitting squared. Rashba's pattern makes up 90% of the spins' squared length, with the same weights.", "Spins at the conduction edge: the band's two branches lie within 1 meV of each other. Near the zone-boundary point k = (0, 1, 0) they part by 2αk, with a linear coefficient α of 0.05 eV Å along [0 1 0] and next to nothing across it. The spins keep mostly to one axis, along [1 0 0]. Their component along it makes up 99% of their squared length, with each direction of k weighted by its splitting squared. Rashba's pattern makes up 38% of the spins' squared length, with the same weights."]}, "run_times": {"this_property": ["r²SCAN single point, 2 runs (7 atoms): 5 s (40 k-points) and 10 s (168 k-points) on 4 vCPUs (AMD EPYC).", "r²SCAN single point with band energies, 2 runs (7 atoms, 40 k-points): 5 s (bands at 4 k-points) and 11 s (bands at 68 k-points) on 4 vCPUs (AMD EPYC).", "r²SCAN+SOC single point with band energies (7 atoms, 40 k-points, with a search for the band edges over many further k-points): 28 s on 16 vCPUs (Intel Xeon).", "Together these used 9.5 vCPU-minutes."]}}